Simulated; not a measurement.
{"formula": "LaMoN3", "space_group": "P4mm", "property": "Bader charges", "method": {"name": "r²SCAN, with Bader's analysis of the density", "program": "our DFT code", "known_error": "In our tests on over 100 crystals, our DFT code's and VASP's mean charges of an element differed by 0.01 e in the median, and by about 0.3 e at most, in perchlorates, where our DFT code's match a calculation with all the electrons."}, "notes": ["Sites are numbered by element in the order of the structure's list, and are given only where an element's atoms differ by 0.05 e or more.", "A Bader charge is not an oxidation state: in a salt it's usually smaller, and in an alloy it also counts how the atoms share the space.", "Our own script averages the atoms' charges, and gives any maximum of the density on a bond between two like atoms of a non-metal or metalloid to those atoms.", "Electrons between the atoms, as in an electride, count as an atom's unless the density has a maximum there."], "values": {"mean_charges_e": {"La": 2.0, "Mo": 2.3, "N": -1.43}, "charges_of_unlike_sites_e": {"N1": -1.37, "N2": -1.46}, "mean_basin_volumes_Å3": {"La": 18.7, "Mo": 10.0, "N": 13.2}}, "structure": {"cell": {"a": 3.88, "c": 4.55}, "sites": [["La", "1a", 0, 0, 0], ["Mo", "1b", 0.5, 0.5, 0.4558], ["N", "1b", 0.5, 0.5, 0.8427], ["N", "2c", 0.5, 0, 0.3453]], "relaxed_in": "r²SCAN", "starting_structure": "a calculated one from the Materials Project"}, "ground_state": {"method": "r²SCAN", "program": "our DFT code", "energy_above_hull_meV_per_atom": 20, "magnetic_order": "none"}, "notes_on_the_results": {"notes": ["The remaining notes are on the crystal's structure and ground state.", "The crystal lies 20 meV per atom above another structure of this formula, one from the Materials Project in space group C2/c."]}, "run_times": {"this_property": ["Our DFT code, r²SCAN single point with Bader charges (5 atoms, 1,296 k-points): 15 s on 4 vCPUs (AMD EPYC)."]}}